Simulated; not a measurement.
{"formula": "Ba2AgAu3Ga4", "space_group": "P-4m2", "property": "plasma frequency and Fermi velocity", "method": {"name": "r²SCAN", "program": "The DFT code and BoltzTraP2 26.3.1", "known_error": "In our tests on 28 metals, its plasma frequencies missed the measured ones by 13% in the median and were mostly too high, most of all in the magnets Fe and FeSn, at 1.7 and 2.6 times the measured."}, "notes": ["BoltzTraP2 interpolated the bands from 228 irreducible k-points. The sums over the Fermi surface are at 300 K, without spin–orbit coupling. The plasma frequency is Drude's, unscreened. All electrons are taken to have one mean free path λ, which isn't calculated. Correlations that make electrons heavier are left out."], "values": {"plasma_frequency_eV": 4.21, "rms_fermi_velocity_1e5_m_per_s": 5.26, "resistivity_times_mean_free_path_1e-16_ohm_m2": 16.0, "lowest_plasma_frequency_eV": 3.5, "highest_plasma_frequency_eV": 4.52, "resistivity_times_mean_free_path_along_best_axis_1e-16_ohm_m2": 12.9, "resistivity_times_mean_free_path_along_worst_axis_1e-16_ohm_m2": 30.3}, "structure": {"cell": {"a": 4.675, "c": 10.474}, "sites": [["Ba", "2g", 0, 0.5, 0.2528], ["Ag", "1a", 0, 0, 0], ["Au", "1b", 0.5, 0.5, 0], ["Au", "2g", 0, 0.5, 0.6242], ["Ga", "1c", 0.5, 0.5, 0.5], ["Ga", "1d", 0, 0, 0.5], ["Ga", "2g", 0, 0.5, 0.8784]], "relaxed_in": "r²SCAN", "starting_structure": "a calculated one from the Alexandria database"}, "ground_state": {"method": "r²SCAN", "program": "dft", "energy_above_hull_meV_per_atom": 19, "magnetic_order": "none"}, "notes_on_the_results": {"notes": ["The plasma frequency is 4.52 eV in the ab plane and 3.50 along c, with a root mean square of 4.21. On their own k-mesh, these sums have 0.56 states per eV and atom at the Fermi level.", "The resistivity times λ is 12.9 × 10⁻¹⁶ Ω m² in the ab plane and 30.3 along c, with a harmonic mean of 16.0."]}, "run_times": {"this_property": ["r²SCAN single point with band energies (10 atoms, 196 k-points, bands at 40 k-points): 38 s on 4 vCPUs (AMD EPYC).", "r²SCAN single point with band energies, 4 runs (10 atoms, 196 k-points): from 15 s (bands at 105 k-points) to 39 s (bands at 320 k-points) on 16 vCPUs (AMD EPYC), summing to 1.8 min.", "BoltzTraP2, band interpolation and Boltzmann transport, 3 runs (10 atoms, 7 bands): from 4 s (40 irreducible k-points) to 6 s (228 irreducible k-points) on 4 vCPUs (Intel Xeon), summing to 15 s.", "Together these used 32 vCPU-minutes."]}}